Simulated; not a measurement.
{"formula": "Y3Pt12Ga", "space_group": "P4/mmm", "property": "optical response and colour of a metal", "method": {"name": "r²SCAN", "program": "dft", "known_error": "In our tests on 21 metals, its reflectance near 633 nm missed the measured one by 4 percentage points in the median, but by 19 to 28 in copper, TiN and AuAl₂, and in an earlier test by 38 in VN."}, "notes": ["The spectrum is that of independent particles, without local fields or spin–orbit coupling. The free electrons' damping isn't calculated, but taken as 0.1 eV. The transitions between bands are smeared by 0.1 eV, and their lifetimes, which would smooth peaks and dips, are left out.", "A reflectance is a flat surface's at normal incidence, and the colour is that of its mirror reflection in daylight. They and ε are means over polarisations. The film is free-standing and has that mean ε, and the sunlight is AM1.5G. The sphere is far smaller than the wavelength, and a value for a range is a mean over photon energy.", "The lowest plasmon is taken as the first energy at which ε₁ rises through zero with an ε₂ under 2, or under 5 if that zero is sharp. The strongest peak of energy loss can lie far higher. Over 8 eV ε₁ often grazes zero, so the plasmon can be many eV wide, and another zero could have counted. Its energy hasn't been tested against measurement."], "structure": {"cell": {"a": 4.068, "c": 16.087}, "sites": [["Y", "1a", 0, 0, 0], ["Y", "2g", 0, 0, 0.2561], ["Pt", "1c", 0.5, 0.5, 0], ["Pt", "1d", 0.5, 0.5, 0.5], ["Pt", "2h", 0.5, 0.5, 0.2579], ["Pt", "4i", 0, 0.5, 0.1286], ["Pt", "4i", 0, 0.5, 0.3865], ["Ga", "1b", 0, 0, 0.5]], "relaxed_in": "r²SCAN", "starting_structure": "a calculated one from the Alexandria database"}, "values": {"unscreened_plasma_energy_of_free_electrons_eV": 3.61, "least_unscreened_plasma_energy_over_polarisations_eV": 2.47, "polarisation_of_plasmon_and_onset": "across c", "lowest_plasmon_eV": 13.01, "interband_onset_eV": null, "reflectance_percent": {"450 nm": 65, "550 nm": 56, "633 nm": 51, "650 nm": 50}, "permittivity_at_633_nm": {"ε1": 15, "ε2": 22}, "interband_ε2": {"0.5 eV": 63, "0.75 eV": 41, "1 eV": 33, "1.25 eV": 23, "1.5 eV": 20, "2 eV": 23, "3 eV": 17, "5 eV": 10}, "colour_CIELAB": {"L*": 80, "a*": -2, "b*": -7, "C*": 8}, "sunlight_absorbed_by_an_opaque_piece_percent": 43, "daylight_through_a_10_nm_film_percent": 14, "width_of_hyperbolic_range_eV": 0.0, "absorption_of_a_small_sphere_in_water_um2_per_um3": {"400 to 700 nm": 9.1, "700 to 1350 nm": 5.3}, "mean_interband_ε2_from_800_to_2500_nm": 34}, "ground_state": {"method": "r²SCAN", "program": "dft", "energy_above_hull_meV_per_atom": 10, "magnetic_order": "none"}, "notes_on_the_results": {"notes": ["The free electrons' plasma energy is 3.61 eV (4.1 across c and 2.5 along c). The plasmon is given for light polarised across c, where the crystal conducts best. That polarisation's ε₁ first rises through zero at 1.11 eV, but with an ε₂ of 26 that is too damped to count as a plasmon. The lowest zero that is sharp, or has little loss, is the plasmon at 13.01 eV.", "Up to 8 eV, the mean ε₂ of the transitions between bands has a local peak of 36 at 2.5 eV. For light polarised across c, the ε₂ of the transitions between bands is already over 1 at 0.3 eV, the lowest energy that is looked at, so no onset is given. A clear window, in which it stays under 1 just above the plasmon, is looked for only where the plasmon lies under 5 eV.", "The absorption of a small sphere of it in water has no strong, clear peak between 0.5 and 5 eV, but rises to 51 μm² per μm³ by 5 eV. The sphere's plasmon needs ε₁ near −3.5 and a small ε₂.", "From 1.11 eV to 1.37 eV, ε₁ is negative for one polarisation and positive for another, and that is the widest of several such stretches. But to count as hyperbolic it has to be larger in size than ε₂ in both, and no such range is 0.05 eV wide. Within that stretch it comes nearest at 1.29 eV, where ε is 4.4 + 23i across c and −4.6 + 23i along c."]}, "run_times": {"this_property": ["r²SCAN single point with independent-particle optics (16 atoms, 256 k-points, 128-point k-mesh for the optics, 288 bands, k·p interpolation between the k-points): 5.6 min on 4 vCPUs (Intel Xeon)."]}}